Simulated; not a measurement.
{"formula": "LaCuGa2Si", "space_group": "Imm2", "property": "Bader charges", "method": {"name": "r²SCAN, with Bader's analysis of the density", "program": "our DFT code", "known_error": "In our tests on over 100 crystals, our DFT code's and VASP's mean charges of an element differed by 0.01 e in the median, and by about 0.3 e at most, in perchlorates, where our DFT code's match a calculation with all the electrons."}, "notes": ["Sites are numbered by element in the order of the structure's list, and are given only where an element's atoms differ by 0.05 e or more.", "A Bader charge is not an oxidation state: in a salt it's usually smaller, and in an alloy it also counts how the atoms share the space.", "Our own script averages the atoms' charges, and gives any maximum of the density on a bond between two like atoms of a non-metal or metalloid to those atoms.", "Electrons between the atoms, as in an electride, count as an atom's unless the density has a maximum there."], "values": {"mean_charges_e": {"La": 1.47, "Cu": -0.33, "Ga": -0.26, "Si": -0.62}, "charges_of_unlike_sites_e": {"Ga1": -0.4, "Ga2": -0.12}, "mean_basin_volumes_Å3": {"La": 21.9, "Cu": 15.8, "Ga": 17.7, "Si": 19.6}}, "structure": {"cell": {"a": 4.244, "b": 4.304, "c": 10.15}, "sites": [["La", "2a", 0, 0, 0], ["Cu", "2b", 0, 0.5, 0.2432], ["Ga", "2a", 0, 0, 0.3793], ["Ga", "2b", 0, 0.5, 0.7485], ["Si", "2a", 0, 0, 0.6207]], "relaxed_in": "r²SCAN", "starting_structure": "a calculated one from the Alexandria database"}, "ground_state": {"method": "r²SCAN", "program": "our DFT code", "energy_above_hull_meV_per_atom": 51, "magnetic_order": "none"}, "run_times": {"this_property": ["Our DFT code, r²SCAN single point with Bader charges (5 atoms, 960 k-points): 20 s on 4 vCPUs (AMD EPYC)."]}}